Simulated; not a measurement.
{"formula": "CuS2O7", "space_group": "P-1", "property": "relaxed structure and formation energy", "method": {"name": "r²SCAN", "program": "dft", "known_error": "On oxides and halides in our tests, it missed measured formation enthalpies by 0.07 eV per atom and volumes by 1% on average. Its competing phases and elements may have used one too. Put on one zero, their energies agreed within 0.13 meV per atom in nine of ten, but about one magnetic run in fifty ended in another state."}, "notes": ["The hull is built from a list of measured and predicted phases of these elements, in the same method. Most of those were relaxed by a learned potential and then loosely by DFT, which in a few left the potential's cell as it was.", "In our tests the cohesive energies of 22 transition metals missed by 0.4 eV per atom on average, and a compound carries its elements' errors in proportion.", "A label such as Cu1 counts that element's sites, in the structure's order.", "The formation energy is relative to fcc Cu, orthorhombic S₈ and O₂ molecules.", "Our list of phases has no other structure of this formula, so none was compared.", "Its gap is called direct or indirect in the zone of the magnetic cell, which is twice as large as the crystal's primitive cell and folds its bands.", "r²SCAN can choose the wrong magnetic order, or give one to a crystal that really has none."], "caution": "Some of these results are doubtful; see the notes after them.", "structure": {"cell": {"a": 5.047, "b": 6.774, "c": 8.173, "alpha": 88.65, "beta": 89.54, "gamma": 78.04}, "sites": [["Cu", "1a", 0, 0, 0], ["Cu", "1h", 0.5, 0.5, 0.5], ["S", "2i", 0.0448, 0.6339, 0.7415], ["S", "2i", 0.3718, 0.2474, 0.8136], ["O", "2i", 0.0791, 0.2028, 0.1536], ["O", "2i", 0.1444, 0.4676, 0.332], ["O", "2i", 0.1634, 0.1262, 0.8197], ["O", "2i", 0.2229, 0.4736, 0.8715], ["O", "2i", 0.2465, 0.6919, 0.6304], ["O", "2i", 0.4164, 0.8056, 0.0686], ["O", "2i", 0.4533, 0.2697, 0.6438]], "relaxed_in": "r²SCAN", "before_relaxation": {"source": "a guess, made by putting other elements into another crystal's structure, and relaxing or resizing it with learned potentials", "space_group": "P-1", "cell": {"a": 4.974, "b": 6.877, "c": 8.28, "alpha": 84.59, "beta": 88.69, "gamma": 75.39}, "sites": [["Cu", "1a", 0, 0, 0], ["Cu", "1h", 0.5, 0.5, 0.5], ["S", "2i", 0.0357, 0.6496, 0.731], ["S", "2i", 0.3753, 0.2574, 0.8243], ["O", "2i", 0.0851, 0.1845, 0.1745], ["O", "2i", 0.1526, 0.4525, 0.33], ["O", "2i", 0.159, 0.1465, 0.8303], ["O", "2i", 0.2305, 0.4853, 0.8678], ["O", "2i", 0.2386, 0.7002, 0.613], ["O", "2i", 0.4156, 0.8081, 0.0523], ["O", "2i", 0.4707, 0.2736, 0.6565]]}}, "values": {"formation_energy_eV_per_atom": -1.213, "energy_above_hull_meV_per_atom": 0, "cohesive_energy_eV_per_atom": 4.18, "band_gap_eV": 1.44, "gap_is_direct": false, "least_direct_gap_eV": 1.46, "density_g_per_cm3": 2.91, "volume_Å3_per_atom": 13.66, "magnetic_order": "antiferromagnetic", "kind_of_order_is_decided_in_this_method": true, "net_moment_μB_per_formula_unit": 0.0, "dimensions_of_bonding": 3, "is_polar": false, "nearest_neighbours_Å": {"S–O": 1.43, "Cu–O": 1.95}, "neighbours": {"Cu1 and Cu2": "6 O (4 at 1.95 to 1.99 and 2 at 2.30 to 2.32 Å) [CuO₆ octahedron, uneven bonds]", "S1": "4 O at 1.43 to 1.63 Å", "S2": "4 O (1 at 1.43, 2 at 1.46 and 1 at 1.64 Å)", "O1, O3, O5 and O7": "1 S at 1.45 to 1.47 Å and 1 Cu at 1.95 to 1.99 Å (S–O–Cu 124 to 144°)", "O2 and O6": "1 S at 1.43 Å and 1 Cu at 2.30 to 2.32 Å (S–O–Cu 148 to 156°)", "O4": "2 S at 1.63 and 1.64 Å (120° apart)"}, "lowest_mixture_of_other_formulas": [{"formula": "CuSO4", "space_group": "Pnma", "share_of_atoms": 0.6, "formation_energy_eV_per_atom": -1.219, "structure_is_from": "the Materials Project"}, {"formula": "SO3", "space_group": "P2_1/c", "share_of_atoms": 0.4, "formation_energy_eV_per_atom": -1.117, "structure_is_from": "the Materials Project"}], "energy_above_that_mixture_meV_per_atom": -34}, "notes_on_the_results": {"notes": ["DFT reaches this structure both by itself and after a learned potential has taken the relaxation's first steps. No distortion of lower symmetry was looked for, except any that an order of spins or orbitals brings, so the crystal may be unstable against one.", "Through its 6 O, each Cu shares corners with 6 S. Through its 4 O, each S shares corners with 3 Cu and 1 S (S–O–S 120°).", "Without a U, the gap in r²SCAN of a compound with moments on an open d shell can be several times too narrow."]}, "run_times": {"relaxation_and_ground_state": ["The learned potential PET-MAD, first guess at the structure, which DFT may not use (20 atoms): 20 s on 4 vCPUs (AMD EPYC).", "r²SCAN single point, 22 runs (spin-polarised): from 7 s (20 atoms, 40 k-points, light settings) to 45 s (40 atoms, 90 k-points) on 16 vCPUs (AMD EPYC), summing to 5.8 min.", "r²SCAN single point (20 atoms, 36 k-points, light settings): 11 s on 4 vCPUs (AMD EPYC).", "r²SCAN relaxation, 2 runs (20 atoms, spin-polarised): 16 s (24 k-points, 8 steps) and 23 s (40 k-points, 9 steps) on 16 vCPUs (AMD EPYC).", "r²SCAN single point with band energies, 2 runs (40 atoms, 90 k-points, spin-polarised): 71 s (bands at 67 k-points) and 92 s (bands at 104 k-points) on 16 vCPUs (AMD EPYC).", "Together these used 2.5 vCPU-hours."]}}